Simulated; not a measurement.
{"formula": "La4MgAg3", "space_group": "Pmmm", "property": "plasma frequency and Fermi velocity", "method": {"name": "r²SCAN", "program": "The DFT code and BoltzTraP2 26.3.1", "known_error": "In our tests on 28 metals, its plasma frequencies missed the measured ones by 13% in the median and were mostly too high, most of all in the magnets Fe and FeSn, at 1.7 and 2.6 times the measured."}, "notes": ["BoltzTraP2 interpolated the bands from 1080 irreducible k-points. The sums over the Fermi surface are at 300 K, without spin–orbit coupling. The plasma frequency is Drude's, unscreened. All electrons are taken to have one mean free path λ, which isn't calculated. Correlations that make electrons heavier are left out."], "values": {"plasma_frequency_eV": 3.57, "rms_fermi_velocity_1e5_m_per_s": 4.14, "resistivity_times_mean_free_path_1e-16_ohm_m2": 17.6, "lowest_plasma_frequency_eV": 3.22, "highest_plasma_frequency_eV": 3.88, "resistivity_times_mean_free_path_along_best_axis_1e-16_ohm_m2": 14.8, "resistivity_times_mean_free_path_along_worst_axis_1e-16_ohm_m2": 21.4}, "structure": {"cell": {"a": 3.908, "b": 5.416, "c": 10.809}, "sites": [["La", "1a", 0, 0, 0], ["La", "1c", 0, 0, 0.5], ["La", "2r", 0, 0.5, 0.2616], ["Mg", "1f", 0.5, 0.5, 0], ["Ag", "1h", 0.5, 0.5, 0.5], ["Ag", "2s", 0.5, 0, 0.2379]], "relaxed_in": "r²SCAN", "starting_structure": "a calculated one from the Alexandria database"}, "ground_state": {"method": "r²SCAN", "program": "dft", "energy_above_hull_meV_per_atom": 21, "magnetic_order": "none"}, "notes_on_the_results": {"notes": ["The plasma frequency is 3.88 eV along a, 3.59 along b and 3.22 along c, with a root mean square of 3.57. On their own k-mesh, these sums have 0.81 states per eV and atom at the Fermi level.", "The resistivity times λ is 14.8 × 10⁻¹⁶ Ω m² along a, 17.7 along b and 21.4 along c, with a harmonic mean of 17.6."]}, "run_times": {"this_property": ["r²SCAN single point with band energies (8 atoms, 192 k-points, bands at 64 k-points): 30 s on 4 vCPUs (AMD EPYC).", "r²SCAN single point with band energies, 6 runs (8 atoms, 192 k-points): from 9 s (bands at 165 k-points) to 30 s (bands at 1,080 k-points) on 16 vCPUs (AMD EPYC), summing to 1.8 min.", "BoltzTraP2, band interpolation and Boltzmann transport, 4 runs (8 atoms, 9 bands): from 4 s (64 irreducible k-points) to 8 s (1,080 irreducible k-points) on 4 vCPUs (Intel Xeon), summing to 21 s.", "Together these used 32 vCPU-minutes."]}}